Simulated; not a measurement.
{"formula": "Y2Pd21Si6", "space_group": "Fm-3m", "property": "optical response and colour of a metal", "method": {"name": "r²SCAN", "program": "dft", "known_error": "In our tests on 21 metals, its reflectance near 633 nm missed the measured one by 4 percentage points in the median, but by 19 to 28 in copper, TiN and AuAl₂, and in an earlier test by 38 in VN."}, "notes": ["The spectrum is that of independent particles, without local fields or spin–orbit coupling. The free electrons' damping isn't calculated, but taken as 0.1 eV. The transitions between bands are smeared by 0.1 eV, and their lifetimes, which would smooth peaks and dips, are left out.", "A reflectance is a flat surface's at normal incidence, and the colour is that of its mirror reflection in daylight. They and ε are means over polarisations. The film is free-standing and has that mean ε, and the sunlight is AM1.5G. The sphere is far smaller than the wavelength, and a value for a range is a mean over photon energy.", "The lowest plasmon is taken as the first energy at which ε₁ rises through zero with an ε₂ under 2, or under 5 if that zero is sharp. The strongest peak of energy loss can lie far higher. Over 8 eV ε₁ often grazes zero, so the plasmon can be many eV wide, and another zero could have counted. Its energy hasn't been tested against measurement."], "values": {"unscreened_plasma_energy_of_free_electrons_eV": 2.9, "lowest_plasmon_eV": 15.39, "interband_onset_eV": null, "reflectance_percent": {"450 nm": 48, "550 nm": 54, "633 nm": 59, "650 nm": 60}, "permittivity_at_633_nm": {"ε1": -5.3, "ε2": 20}, "interband_ε2": {"0.5 eV": 46, "0.75 eV": 30, "1 eV": 27, "1.25 eV": 36, "1.5 eV": 29, "2 eV": 19, "3 eV": 12, "5 eV": 5.8}, "plasmonic_quality_−ε1/ε2_at_633_nm": 0.27, "colour_CIELAB": {"L*": 79, "a*": 2, "b*": 7, "C*": 7}, "sunlight_absorbed_by_an_opaque_piece_percent": 42, "daylight_through_a_10_nm_film_percent": 28, "absorption_of_a_small_sphere_in_water_um2_per_um3": {"400 to 700 nm": 18, "700 to 1350 nm": 4.5}, "mean_interband_ε2_from_800_to_2500_nm": 33}, "structure": {"cell": {"a": 12.144}, "sites": [["Y", "8c", 0.25, 0.25, 0.25], ["Pd", "4a", 0, 0, 0], ["Pd", "32f", 0.3841, 0.3841, 0.3841], ["Pd", "48h", 0, 0.1724, 0.1724], ["Si", "24e", 0.2645, 0, 0]], "relaxed_in": "r²SCAN", "starting_structure": "a calculated one from the Alexandria database"}, "ground_state": {"method": "r²SCAN", "program": "dft", "energy_above_hull_meV_per_atom": 1, "magnetic_order": "none"}, "notes_on_the_results": {"notes": ["The mean ε₁ first rises through zero at 0.86 eV, but with an ε₂ of 27 that is too damped to count as a plasmon. The lowest zero that is sharp, or has little loss, is the plasmon at 15.39 eV.", "Up to 8 eV, the mean ε₂ of the transitions between bands has a local peak of 36 at 1.3 eV. It is already over 1 at 0.3 eV, the lowest energy that is looked at, so no onset is given. A clear window, in which it stays under 1 just above the plasmon, is looked for only where the plasmon lies under 5 eV.", "The absorption of a small sphere of it in water has no strong, clear peak between 0.5 and 5 eV, but rises to 66 μm² per μm³ by 5 eV. The sphere's plasmon needs ε₁ near −3.5 and a small ε₂."]}, "run_times": {"this_property": ["r²SCAN single point with independent-particle optics (29 atoms, 5×5×5 k-mesh, 463 bands, k·p interpolation between the k-points): 4.8 min on 4 vCPUs (Intel Xeon)."]}}